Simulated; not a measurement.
{"formula": "Na3Tb3ZrS8", "space_group": "R-3m", "property": "relaxed structure and formation energy", "method": {"name": "r²SCAN", "program": "our DFT code", "known_error": "On compounds of trivalent lanthanides with 4f in the core in our tests, it missed measured volumes by 1.5% and five formation enthalpies by 0.1 eV per atom on average. Its competing phases and elements may have used any of our builds. Put on one zero, their energies agreed within 0.13 meV per atom in nine of ten, but about one magnetic run in fifty ended in another state."}, "notes": ["A learned potential took the relaxation's first steps, and DFT finished it. No distortion of lower symmetry was looked for, except any that an order of spins or orbitals brings, so the crystal may be unstable against one.", "The hull is built from a list of measured and predicted phases of these elements, in the same method. Most of those were relaxed by a learned potential and then loosely by DFT, which in a few left the potential's cell as it was.", "A label such as S1 counts that element's sites, in the structure's order.", "Our list of phases has no other structure of this formula, so none was compared.", "Tb is calculated as trivalent, with its 4f electrons held in the core, so their moment and levels are left out. Its PAW file is pslibrary's, regenerated with an added f projector that was set by agreement with VASP.", "Holding 4f in the core leaves false steps in formation energy from one lanthanide to the next. The energy above the hull mostly cancels these steps. A frozen 4f shell overstates the lanthanides' contraction. In our r²SCAN tests against measured cells, insulators' volumes were typically 2% too large with Pr or Nd and 1 to 2% too small with Dy to Tm, against 0.5% too large with Y, La or Lu.", "The gap in r²SCAN is usually too narrow, but the 4f levels that are left out, above all Pr's and Tb's, can really lie inside a wide gap, and make the real one narrower still."], "values": {"formation_energy_eV_per_atom": -2.073, "energy_above_hull_meV_per_atom": 0, "band_gap_eV": 2.18, "gap_is_direct": true, "least_direct_gap_eV": 2.18, "density_g_per_cm3": 4.15, "volume_Å3_per_atom": 23.84, "magnetic_order_without_4f_moments": "none", "dimensions_of_bonding": 3, "is_polar": false, "nearest_neighbours_Å": {"Zr–S": 2.6, "Tb–S": 2.74, "Na–S": 2.9}, "neighbours": {"Na": "6 S at 2.90 Å [NaS₆ octahedron, angles 80 to 100°]", "Tb": "6 S (2 at 2.74 and 4 at 2.75 Å) [TbS₆ octahedron, angles 82 to 98°]", "Zr": "6 S at 2.60 Å [ZrS₆ octahedron]", "S1": "3 Tb at 2.74 Å and 3 Na at 2.90 Å", "S2": "1 Zr at 2.60 Å, 2 Tb at 2.75 Å and 2 Na at 2.90 Å"}, "shortest_distances_of_other_pairs_Å": {"Na–Na": 3.94, "Tb–Tb": 3.94, "Tb–Zr": 3.94}, "lowest_mixture_of_other_formulas": [{"formula": "NaTbS2", "space_group": "R-3m", "share_of_atoms": 0.8, "formation_energy_eV_per_atom": -2.143, "structure_is_from": "the Materials Project"}, {"formula": "ZrS2", "space_group": "P-3m1", "share_of_atoms": 0.2, "formation_energy_eV_per_atom": -1.793, "structure_is_from": "the Materials Project"}], "energy_above_that_mixture_meV_per_atom": 0}, "structure": {"cell": {"a": 7.874, "c": 19.981}, "sites": [["Na", "9d", 0.5, 0, 0.5], ["Tb", "9e", 0.5, 0, 0], ["Zr", "3a", 0, 0, 0], ["S", "6c", 0, 0, 0.2568], ["S", "18h", 0.1578, 0.8422, 0.073]], "relaxed_in": "r²SCAN", "before_relaxation": {"source": "a calculated one from the Alexandria database", "space_group": "R-3m", "cell": {"a": 7.893, "c": 20.248}, "sites": [["Na", "9d", 0.5, 0, 0.5], ["Tb", "9e", 0.5, 0, 0], ["Zr", "3a", 0, 0, 0], ["S", "6c", 0, 0, 0.2574], ["S", "18h", 0.158, 0.842, 0.0724]]}}, "notes_on_the_results": {"notes": ["Through its 6 S, Na shares edges with 4 Na, 4 Tb and 2 Zr, and corners with 6 Tb. Through its 6 S, Tb shares edges with 4 Na, 4 Tb and 2 Zr, and corners with 6 Na. Through its 6 S, Zr shares edges with 6 Na and 6 Tb.", "The formation energy is relative to bcc Na, hcp Tb (taken without spin, though weak 5d moments would lower that metal by about 20 meV per atom in r²SCAN with 4f frozen), ω-Zr (lower in r²SCAN than its usual form) and orthorhombic S₈.", "No moments survive from a start with parallel spins.", "The band gap is direct, at Γ."]}, "run_times": {"relaxation_and_ground_state": ["The learned potential PET-OMat, first guess at the structure, which DFT may not use (15 atoms): 7 s on 4 vCPUs (AMD EPYC).", "Our DFT code, r²SCAN single point, 2 runs (15 atoms): 18 s (5×5×5 k-mesh) and 22 s (3×3×3 k-mesh, spin-polarised) on 4 vCPUs (Intel Xeon).", "Our DFT code, r²SCAN relaxation (15 atoms, 3×3×3 k-mesh, 6 steps): 18 s on 4 vCPUs (Intel Xeon).", "Our DFT code, r²SCAN single point with band energies, 2 runs (15 atoms, 3×3×3 k-mesh): 13 s (bands at 11 k-points) and 22 s (bands at 39 k-points) on 4 vCPUs (Intel Xeon).", "Together these used 6.7 vCPU-minutes."]}}